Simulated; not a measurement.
{"title": "A matched pair for the selective deposition of Mo: Mo(CO)₆, with no inhibitor, on O-covered W and on SiO₂", "precursor": "Mo(CO)₆ [hexacarbonylmolybdenum]", "co-reactant": "H₂ [hydrogen]", "series": ["Selective deposition: Mo(CO)₆ [hexacarbonylmolybdenum], with no inhibitor, on two surfaces. The first is each member in turn, and the second is amorphous SiO₂ with 4.1 OH per nm²", "Selective deposition: each precursor, with no inhibitor, on two surfaces. The first is W(110), with half a layer of O in threefold hollows (2×1), and the second is amorphous SiO₂ with 4.1 OH per nm²"], "method": "Plane-wave PAW DFT, on periodic slabs. Learned potentials quenched any glass and proposed the poses and paths, and r²SCAN+rVV10 refined the lowest, so it gives the structures, bond lengths and charges. The other functionals' energies are single points on those structures, with hybrids only where the slab has a gap. A lower pose or path may exist, and only a few sorts of first reaction were searched.", "known_errors": "Such calculations failed our test of whether they predict a measured selectivity. A kinetic rule, which we fixed beforehand, turned their energies into a call of growth on one surface, on the other, or with no selectivity. It was right for 22 of 50 published cases (44%), where always saying “no selectivity” is right for 25. Of the 25 selective cases it got 6 and had 3 backwards, and it called 9 of the other 25 selective. Where all the functionals agreed it was right for 19 of 38. On 24 further cases it got 11, as does that same guess. This tests the slabs, the energies and that rule together, and says nothing of any one energy's accuracy. The simpler comparisons of rates that are given here weren't tested themselves, and neither they nor the methods' agreement should be read as a forecast of whether or where a film grows. Each surface is one small, ideal patch, which is taken to stay as it is. A rate is that of the most reactive site that was found, however scarce, so a face with few such sites can seem as reactive as one with many. Steps, grain boundaries, dirt, later reactions, the precursor's decomposition in the gas and the growth of nuclei are left out, so a ratio of first steps' rates isn't a film's selectivity. This method's transition states missed our check against measurements: r²SCAN+rVV10 put 18 of 19, mostly of small molecules on silicon and metals, lower against the gas than experiments do, and was off by 0.38 eV on average (76% of their mean size, or 3.7 decades in a rate at 250 °C), and rev-vdW-DF2 by 0.30 eV (59%). A second check judged r²SCAN+rVV10's mean errors by pass marks that we fixed beforehand. Its measurements are mostly of small molecules, and its desorptions mostly of weakly bound ones, near 200 K. The 55 free-energy barriers to desorption from metals were 22% off, mostly too high, which passes, but is no better than guessing one value for all (rev-vdW-DF2 was 30% off, mostly too low, and misses). Without Au and Ag r²SCAN+rVV10's error is 32%, which would miss. The 31 on bare oxides and graphite were 18% off, which passes (rev-vdW-DF2 was 29% off, and misses). The 20 prefactors of desorption were 1.5 decades off, mostly too high, which only just passes, but is no better than guessing one value for all. The 16 free-energy barriers to a first reaction on metals were 26% off, mostly too low, which misses (rev-vdW-DF2 was 26% off, mostly too low, and misses). The 14 free-energy barriers to a layer's decomposition on metals were 51% off, mostly too high, which misses, and is no better than guessing one value for all (rev-vdW-DF2 was 50% off, and misses). The worst was four times too high, in a perfect layer that left its fragments no free site, and 3 more layers gave no value. The 10 chances that a precursor reacts at a collision were 4.2 decades off, too high in 8, which misses, and is no better than guessing one value for all (rev-vdW-DF2 was 4.0 decades off, too high in 8, and misses). About half of those references are our estimates from the dose that saturates a face, whereas the calculation is for its best site. The 12 chances that H₂ or CH₄ reacts at a collision with a metal were 1.6 decades off, too high in 12, which passes (rev-vdW-DF2 was 1.0 decades off, too high in 10, and passes). The 43 full layers' densities were 27% off, which misses. On metals the outcome was right for 42 of 43 molecules that react on heating, and 18 of 27 that leave whole, which misses. Another 5 of its slowest cases hadn't ended. No rate was checked for a precursor of Mo, Ru or Hf, on a native oxide, or for any precursor on a layer. The SiO₂ slab isn't in its lowest form. The values here count from the slab as it was prepared, unless they say otherwise.", "definitions": "Energies are electronic ones, in eV, with no zero-point term. A binding energy, a top and a reaction energy count from the surface and the molecule apart, and are negative where they lie lower. A reaction's top is its highest saddle, or what stands in for one, and its products may lie higher still. Its barrier is that top above the whole molecule's bound state, as it's given. No barrier was searched between that state and the gas or a path's start, so the desorption barrier is taken as the binding's size. A reaction's values are those of the site where its path was followed, and its product may lie lower at another. A table of the fastest reaction's rates takes each method's own fastest at each temperature. A star marks what is bound to the surface, and ·H a molecule or ligand that has taken up a hydrogen.", "rates": {"about": "Rates are by transition-state theory, from each named method's energies on r²SCAN+rVV10's structures, with a value for each temperature. The spread is the range of the methods' logarithms. rev-vdW-DF2 and optB88-vdW are close kin, so their agreement shows little. Gases are ideal, with their translation, rigid rotation, symmetry number and spin. Calculated vibrations are r²SCAN+rVV10's harmonic ones, of the whole molecule and of the surface's light atoms that it engages. A small imaginary one counts as real, and any under 50 cm⁻¹ is raised to that. Estimated vibrations come from a rule of ours, which turns a gas's rigid motions into soft vibrations and is fitted to calculated ones, so their prefactors are only typical ones. On 919 calculated states, most of them outside that fit, it misses the free energy's thermal part by 12% on average (about 13-fold in a rate at 280 °C), and by far more with bulky ligands, so it's shifted to match a like calculated state where there is one. Every site is taken to cover 0.2 nm², to match the calculated one, to ignore its neighbours and to trap each molecule that strikes it while it's empty. Desorption follows from that by detailed balance. “At once” marks a constant over kT/h, about 10¹³ s⁻¹, where this theory fails and no spread is given. A reaction's rate is how fast an unreacted site is converted for good, if that were its only reaction. A product can fall back until its by-product leaves, or until a further step uses it up, which is assumed to take a second. Only the time that a site spends unreacted is counted, so a rate can exceed that step's. An H atom that splits off an arriving molecule on a metal is assumed not to return. The rate includes the wait for a molecule, so it can't exceed the collisions, and methods that all reach that limit may still differ on the barrier. Tunnelling, other conformers and a weakly bound molecule's free gliding are left out, so the spread isn't the whole error. These are single steps on an ideal face, and not rates of growth.", "celsius": [150, 250, 350], "pressures_Pa": {"precursor": 10, "co-reactant": 100}}, "surfaces": {"O-covered W": {"is": "W(110), with half a layer of O in threefold hollows (2×1)", "work_function_eV": {"r²SCAN+rVV10": 5.13}}, "SiO₂": {"is": "amorphous SiO₂ with 4.1 OH per nm²", "note": "This is one patch of 1.5 nm² of one glass, whose sites differ from each other and from other patches'. It has strained small rings, and hollows about 5 Å deep.", "slab's_band_edges_from_the_vacuum_eV": {"r²SCAN+rVV10": {"highest_filled": -8.15, "lowest_empty": -1.93}, "HSE06-D3(BJ)": {"highest_filled": -9.09, "lowest_empty": -1.75}}}}, "precursor_on_the_clean_surfaces": {"O-covered W": {"cell": "1.13 nm², 72 atoms before the gas, 3×3 k-points and 540 eV", "doubts": ["Some of these results are doubtful; see the notes after them."], "whole_molecule": {"held_by": "3 bonds between its C and the face's W, 2 bonds between its O and the face's W and 1 bond between its Mo and the face's W", "shortest_distances_Å": {"its C to the face's W": 2.13, "its O to the face's W": 2.08, "its Mo to the face's W": 3.33}, "its_most_stretched_bond": "C–O, by 23%", "bader_charge_of_the_bound_molecule_e": -1.21, "binding_energy_eV": {"r²SCAN+rVV10": -1.11, "rev-vdW-DF2": -0.73, "optB88-vdW": -0.75, "spread": "0.38 eV (34%)"}, "vibrations": "calculated", "desorption": {"log10_prefactor_per_second_at_250_C": 18.9, "log10_rate_constant_per_second": {"r²SCAN+rVV10": [6.2, 8.7, 10.3], "rev-vdW-DF2": [10.8, 12.3, "at once"], "optB88-vdW": [10.5, 12.1, "at once"], "spread": [4.6, 3.6, null]}}}, "fastest_reaction_by_r²SCAN+rVV10_at_250_C": {"equation": "Mo(CO)₆ → Mo(CO)₅* + CO*", "doubts": ["Some of these results are doubtful; see the notes after them."], "sort": "scission of its Mo–CO bond", "lengths_at_its_top_Å": {"Mo–C, parting": 2.79}, "bader_charge_of_the_gas's_atoms_at_its_end_e": -1.29, "barrier_eV": {"r²SCAN+rVV10": 0.24, "rev-vdW-DF2": 0.27, "optB88-vdW": 0.3, "spread": "0.06 eV (25%)"}, "top_eV": {"r²SCAN+rVV10": -0.87, "rev-vdW-DF2": -0.45, "optB88-vdW": -0.45, "spread": "0.42 eV (48%)"}, "reaction_energy_eV": {"r²SCAN+rVV10": -2.14, "rev-vdW-DF2": -1.64, "optB88-vdW": -1.49, "spread": "0.65 eV (30%)"}, "vibrations": "calculated", "log10_prefactor_per_second_at_250_C": 12.3, "notes_on_the_results": {"doubts": ["Its reaction energy is that of a lower form of the product, to which no way was calculated."]}}, "notes_on_the_results": {"doubts": ["The bound molecule has a bond far longer than in the gas (C–O, by 23%), so it's only loosely called whole."]}}, "SiO₂": {"cell": "1.45 nm², 101 atoms before the gas, 1×1 k-points and 540 eV", "whole_molecule": {"held_by": "2 hydrogen bonds between its O and the face's H", "shortest_distances_Å": {"its O to the face's H": 1.9}, "bader_charge_of_the_bound_molecule_e": 0.0, "binding_energy_eV": {"r²SCAN+rVV10": -0.76, "rev-vdW-DF2": -0.64, "optB88-vdW": -0.95, "HSE06-D3(BJ)": -0.89, "ωB97M-V": -0.78, "spread": "0.31 eV (41%)"}, "vibrations": "calculated", "desorption": {"log10_prefactor_per_second_at_250_C": 17.6, "log10_rate_constant_per_second": {"r²SCAN+rVV10": [9.9, 11.4, 12.3], "rev-vdW-DF2": [11.3, 12.5, "at once"], "optB88-vdW": [7.5, 9.5, 10.8], "HSE06-D3(BJ)": [8.3, 10.1, 11.3], "ωB97M-V": [9.6, 11.1, 12.2], "spread": [3.8, 3.0, null]}}}, "fastest_reaction_by_r²SCAN+rVV10_at_250_C": {"equation": "Mo(CO)₆ → Mo(CO)₅* + CO", "sort": "loss of its CO to the gas", "lengths_at_its_top_Å": {"Mo–C, parting": 3.02, "Mo–O, forming": 2.88}, "barrier_eV": {"r²SCAN+rVV10": 1.13, "rev-vdW-DF2": 1.16, "optB88-vdW": 1.09, "HSE06-D3(BJ)": 1.14, "ωB97M-V": 0.99, "spread": "0.17 eV (15%)"}, "top_eV": {"r²SCAN+rVV10": 0.37, "rev-vdW-DF2": 0.52, "optB88-vdW": 0.14, "HSE06-D3(BJ)": 0.25, "ωB97M-V": 0.22, "spread": "0.38 eV (103%)"}, "reaction_energy_with_the_by_product_in_the_gas_eV": {"r²SCAN+rVV10": 0.25, "rev-vdW-DF2": 0.41, "optB88-vdW": 0.06, "HSE06-D3(BJ)": 0.16, "ωB97M-V": 0.05, "spread": "0.36 eV (144%)"}, "desorption_barrier_of_the_by_product_eV": {"r²SCAN+rVV10": 0.11, "rev-vdW-DF2": 0.09, "optB88-vdW": 0.14, "HSE06-D3(BJ)": 0.12, "ωB97M-V": 0.11, "spread": "0.05 eV (45%)"}, "vibrations": "calculated", "log10_prefactor_per_second_at_250_C": 13.3}}}, "co_reactant_on_the_clean_surface": {"O-covered W": {"cell": "1.13 nm², 72 atoms before the gas, 3×3 k-points and 540 eV", "whole_molecule": {"held_by": "no bond or hydrogen bond, going by distances", "shortest_distances_Å": {"its H to the face's W": 3.4}, "bader_charge_of_the_bound_molecule_e": 0.0, "binding_energy_eV": {"r²SCAN+rVV10": -0.06, "rev-vdW-DF2": -0.06, "optB88-vdW": -0.07, "spread": "0.01 eV"}, "vibrations": "calculated", "desorption": {"log10_prefactor_per_second_at_250_C": 11.5, "log10_rate_constant_per_second": {"r²SCAN+rVV10": [11.8, 11.7, 11.7], "rev-vdW-DF2": [11.8, 11.8, 11.7], "optB88-vdW": [11.6, 11.6, 11.6], "spread": [0.2, 0.2, 0.1]}}}, "fastest_reaction_by_r²SCAN+rVV10_at_250_C": {"equation": "H₂ → H* + H*", "doubts": ["Some of these results are doubtful; see the notes after them."], "sort": "a reaction in which its H–H bond parts", "lengths_at_its_top_Å": {"H–H, parting": 0.76}, "bader_charge_of_the_gas's_atoms_at_its_end_e": -0.85, "barrier_eV": {"r²SCAN+rVV10": 0.07, "rev-vdW-DF2": 0.11, "optB88-vdW": 0.13, "spread": "0.06 eV"}, "top_eV": {"r²SCAN+rVV10": 0.01, "rev-vdW-DF2": 0.06, "optB88-vdW": 0.05, "spread": "0.05 eV"}, "reaction_energy_eV": {"r²SCAN+rVV10": -1.09, "rev-vdW-DF2": -0.88, "optB88-vdW": -0.78, "spread": "0.31 eV (28%)"}, "vibrations": "calculated and estimated", "log10_prefactor_per_second_at_250_C": 10.4, "notes_on_the_results": {"doubts": ["By r²SCAN+rVV10 at 250 °C its H could return within a second, so its rate holds only if that H is carried off.", "Its saddle is very loose, or another motion's."]}}, "log10_rate_of_the_fastest_reaction_per_site_per_second": {"r²SCAN+rVV10": [4.2, 4.3, 4.4], "rev-vdW-DF2": [3.6, 3.8, 4.0], "optB88-vdW": [3.6, 3.9, 4.0], "spread": [0.6, 0.5, 0.4]}, "other_reactions": [{"equation": "H₂ → H* + H*, on the face's metal atoms", "r²SCAN+rVV10": {"top_eV": 0.0, "reaction_energy_eV": -1.1}}, {"equation": "H₂ → H* + H*, with one H going to the face's O", "doubts": ["Some of these results are doubtful; see the notes after them."], "r²SCAN+rVV10": {"top_eV": 0.83, "reaction_energy_eV": -0.19}, "notes_on_the_results": {"doubts": ["At 250 °C its product mostly falls back.", "Another proposed path, which might be lower, came to nothing in DFT."]}}]}}, "co_reactant_on_what_the_precursor_leaves_at_250_C": {"SiO₂": {"the_fragment": "It's the product of Mo(CO)₆ → Mo(CO)₅* + CO. The fragment is taken as given. By r²SCAN+rVV10 at 250 °C and 10 Pa it forms at 10^-4.7 s⁻¹ for each site. An atom that is called the face's may be the fragment's.", "cell": "1.45 nm², 112 atoms before the gas, 1×1 k-points and 540 eV", "doubts": ["Some of these results are doubtful; see the notes after them."], "whole_molecule": {"held_by": "no bond or hydrogen bond, going by distances", "shortest_distances_Å": {"its H to the face's Si": 3.43}, "bader_charge_of_the_bound_molecule_e": 0.0, "binding_energy_eV": {"r²SCAN+rVV10": -0.07, "rev-vdW-DF2": -0.12, "optB88-vdW": -0.1, "HSE06-D3(BJ)": -0.1, "ωB97M-V": -0.05, "spread": "0.07 eV"}, "vibrations": "calculated", "desorption": {"log10_prefactor_per_second_at_250_C": 11.3, "log10_rate_constant_per_second": {"r²SCAN+rVV10": [11.5, 11.5, 11.5], "rev-vdW-DF2": [10.9, 11.0, 11.0], "optB88-vdW": [11.2, 11.2, 11.2], "HSE06-D3(BJ)": [11.1, 11.2, 11.2], "ωB97M-V": [11.7, 11.7, 11.6], "spread": [0.8, 0.7, 0.6]}}}, "fastest_reaction_by_r²SCAN+rVV10_at_250_C": {"equation": "Mo(CO)₅* + H₂ → Mo(CO)₅(H₂), which leaves the face", "sort": "displacement of the whole fragment from the face", "lengths_at_its_top_Å": {"Mo–O, parting": 3.05, "Mo–H, forming": 2.65}, "barrier_eV": {"r²SCAN+rVV10": 0.42, "rev-vdW-DF2": 0.44, "optB88-vdW": 0.45, "HSE06-D3(BJ)": 0.39, "ωB97M-V": 0.41, "spread": "0.06 eV (14%)"}, "top_eV": {"r²SCAN+rVV10": 0.35, "rev-vdW-DF2": 0.31, "optB88-vdW": 0.36, "HSE06-D3(BJ)": 0.29, "ωB97M-V": 0.36, "spread": "0.07 eV (20%)"}, "reaction_energy_with_the_by_product_in_the_gas_eV": {"r²SCAN+rVV10": 0.83, "rev-vdW-DF2": 0.69, "optB88-vdW": 1.06, "HSE06-D3(BJ)": 0.88, "ωB97M-V": 0.79, "spread": "0.37 eV (45%)"}, "desorption_barrier_of_the_by_product_eV": {"r²SCAN+rVV10": 0.82, "rev-vdW-DF2": 0.72, "optB88-vdW": 0.97, "HSE06-D3(BJ)": 0.97, "ωB97M-V": 0.81, "spread": "0.25 eV (30%)"}, "vibrations": "calculated", "log10_prefactor_per_second_at_250_C": 10.7}, "log10_rate_of_the_fastest_reaction_per_site_per_second": {"r²SCAN+rVV10": [0.0, 1.2, 1.9], "rev-vdW-DF2": [0.7, 1.6, 2.2], "optB88-vdW": [-2.5, -0.1, 1.4], "HSE06-D3(BJ)": [-0.3, 1.5, 2.3], "ωB97M-V": [0.1, 1.2, 1.9], "spread": [3.2, 1.7, 0.9]}, "other_reactions": [{"equation": "Mo(CO)₅* + H₂ → Mo(CO)₄(H₂)* + CO", "doubts": ["Some of these results are doubtful; see the notes after them."], "r²SCAN+rVV10": {"top_eV": 1.08, "reaction_energy_with_the_by_product_in_the_gas_eV": 0.98}, "notes_on_the_results": {"doubts": ["Its saddle is DFT's version of a proposed path's top, and wasn't joined to the reactants and the product, so a higher one may lie on the way."]}}], "notes_on_the_results": {"doubts": ["D3's coefficients for Mo switch near these structures, by a step of about 0.08 eV for each such atom, so HSE06-D3(BJ)'s values are less sure."]}}}, "comparison": {"about": "These are calculated steps on ideal slabs, and no forecast of whether or where a film grows, even where the methods agree. A rule that we built on such steps called 22 of 50 published cases of selective deposition rightly (44%), where always saying “no selectivity” gets 25. What follows comes from the same states as the rates above. The precursor's uptake is how often an empty site gains it for at least a second. Where the bound molecule stays that long, every collision is assumed to count, less any that a calculated saddle before that state turns back. Otherwise it's the collisions times the chance of its likeliest reaction that leaves its central atom there. It has a range where a product can fall back or carry that atom off, or where the whole molecule, if it ignored its neighbours, would fill most sites but leaves within a second, as the further step that uses that state up takes a second or no time. Where r²SCAN+rVV10 has a by-product leave within that second, its calculated exit is the further step, and gives no range.", "log10_of_the_precursor's_uptake_on_O-covered W_over_that_on_SiO₂": {"r²SCAN+rVV10": [9.9, 8.8, "5.7 to 7.8"], "rev-vdW-DF2": [9.8, "6.2 to 7.5", "2.8 to 6.0"], "optB88-vdW": [4.8, "1.1 to 3.8", "-1.5 to 2.9"], "spread": [5.1, 7.7, 7.2]}, "at_250_C": "By r²SCAN+rVV10, on O-covered W the precursor is taken up by reacting (Mo(CO)₆ → Mo(CO)₅* + CO*), at about 10^4 s⁻¹. On SiO₂ the precursor is taken up by reacting (Mo(CO)₆ → Mo(CO)₅* + CO), at about 10^-5 s⁻¹. Its calculated uptake is at least tenfold faster on O-covered W by all 3 methods."}, "run_times": {"about": "Measured hours of all the calculations that this pair draws on, most of which other records share. A card is a GPU.", "programs": ["dft", "dft", "PET-MAD-S 1.6.0", "simple-dftd3 1.7"], "r²SCAN+rVV10": {"core_hours": 798.89}, "rev-vdW-DF2": {"core_hours": 66.85}, "optB88-vdW": {"core_hours": 80.34}, "HSE06-D3(BJ)": {"core_hours": 7.72, "card_hours": 0.04}, "ωB97M-V": {"core_hours": 40.62, "card_hours": 0.08}, "searches, and other runs": {"core_hours": 214.5, "card_hours": 0.11}}}